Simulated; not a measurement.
{"series": "S on Si in 4H-SiC", "what_changes": "the dopant's concentration, and with it the shape of its ordered array", "about": "These values are gathered from the members' own records, and the series may have further members that aren't given here. A pair of members is compared in the methods that have both. The methods disagree on it if two put it in opposite orders, each by more than any stated margin, and it's otherwise too close to tell if one is within that margin. Signs are counted likewise. A percentage is null where the mean size is within the margin. Agreement between methods doesn't show that they're right.", "quantities": [{"quantity": "free electrons for each dopant, with holes negative", "methods_and_checks": ["Plane-wave PAW calculations in VASP 6.6.1 (our patched build) of ordered supercells with the undoped lattice, on r²SCAN's structures (with rVV10 in a layered host), with no spin–orbit coupling. Our own script unfolds their bands onto the host's."], "members": [{"member": "1.56% of the Si sites (7.6×10²⁰ cm⁻³)", "note": "It takes the site Si 2b, beside 4 C (hexagonal). It lowers its site's symmetry to the point group m. Another site or form lies close, and the other methods might prefer it. In r²SCAN and TASK a band edge isn't well defined. In HSE06 and LAK other states lie between the host's edges, so the cell's own gap is narrower.", "HSE06": 0.0, "r²SCAN": 0.0, "TASK": 0.0, "LAK": 0.0}, {"member": "2.78% of the Si sites (1.3×10²¹ cm⁻³)", "note": "It takes the site Si 2b, beside 4 C (hexagonal). It lowers its site's symmetry to the point group m. Another site or form lies close, and the other methods might prefer it. In r²SCAN and TASK a band edge isn't well defined. In HSE06 and LAK other states lie between the host's edges, so the cell's own gap is narrower.", "HSE06": 0.0, "r²SCAN": 0.0, "TASK": 0.0, "LAK": 0.0}, {"member": "6.25% of the Si sites (3.0×10²¹ cm⁻³)", "note": "It takes the site Si 2a, beside 4 C (quasi-cubic). It lowers its site's symmetry to the point group m. In HSE06, r²SCAN, TASK and LAK other states lie between the host's edges, so the cell's own gap is narrower.", "HSE06": 0.0, "r²SCAN": 0.0, "TASK": 0.0, "LAK": 0.0}], "agreement": {"margin": 0.15, "all methods": {"on_each_member's_sign": {"agree": 0, "disagree": 0, "too_close_to_tell": 3}, "on_each_pair's_order": {"agree": 0, "disagree": 0, "too_close_to_tell": 3}}, "r²SCAN against HSE06": {"on_each_member's_sign": {"agree": 0, "disagree": 0, "too_close_to_tell": 3}, "on_each_pair's_order": {"agree": 0, "disagree": 0, "too_close_to_tell": 3}, "mean_difference": 0.0, "mean_absolute_difference_as_percent_of_the_mean_size": null, "mean_absolute_difference_in_changes_between_members_as_percent_of_their_mean_size": null}, "TASK against HSE06": {"on_each_member's_sign": {"agree": 0, "disagree": 0, "too_close_to_tell": 3}, "on_each_pair's_order": {"agree": 0, "disagree": 0, "too_close_to_tell": 3}, "mean_difference": 0.0, "mean_absolute_difference_as_percent_of_the_mean_size": null, "mean_absolute_difference_in_changes_between_members_as_percent_of_their_mean_size": null}, "LAK against HSE06": {"on_each_member's_sign": {"agree": 0, "disagree": 0, "too_close_to_tell": 3}, "on_each_pair's_order": {"agree": 0, "disagree": 0, "too_close_to_tell": 3}, "mean_difference": 0.0, "mean_absolute_difference_as_percent_of_the_mean_size": null, "mean_absolute_difference_in_changes_between_members_as_percent_of_their_mean_size": null}}}, {"quantity": "the gap between the cell's own filled and empty bands, at the undoped lattice, in eV", "methods_and_checks": ["Plane-wave PAW calculations in VASP 6.6.1 (our patched build) of ordered supercells with the undoped lattice, on r²SCAN's structures (with rVV10 in a layered host), with no spin–orbit coupling. Our own script unfolds their bands onto the host's. It's over the k-points that were run, and counts the dopant's own bands. It's negative where they overlap, and isn't given where the carriers are clearly free or a band is partly filled."], "members": [{"member": "1.56% of the Si sites (7.6×10²⁰ cm⁻³)", "note": "It takes the site Si 2b, beside 4 C (hexagonal). It lowers its site's symmetry to the point group m. Another site or form lies close, and the other methods might prefer it. In r²SCAN and TASK a band edge isn't well defined. In HSE06 and LAK other states lie between the host's edges, so the cell's own gap is narrower.", "HSE06": 1.712, "r²SCAN": 1.194, "TASK": 1.454, "LAK": 1.431}, {"member": "2.78% of the Si sites (1.3×10²¹ cm⁻³)", "note": "It takes the site Si 2b, beside 4 C (hexagonal). It lowers its site's symmetry to the point group m. Another site or form lies close, and the other methods might prefer it. In r²SCAN and TASK a band edge isn't well defined. In HSE06 and LAK other states lie between the host's edges, so the cell's own gap is narrower.", "HSE06": 1.522, "r²SCAN": 0.862, "TASK": 1.086, "LAK": 1.073}, {"member": "6.25% of the Si sites (3.0×10²¹ cm⁻³)", "note": "It takes the site Si 2a, beside 4 C (quasi-cubic). It lowers its site's symmetry to the point group m. In HSE06, r²SCAN, TASK and LAK other states lie between the host's edges, so the cell's own gap is narrower.", "HSE06": 0.808, "r²SCAN": 0.393, "TASK": 0.596, "LAK": 0.65}], "agreement": {"margin": 0.01, "all methods": {"on_each_member's_sign": {"agree": 3, "disagree": 0}, "on_each_pair's_order": {"agree": 3, "disagree": 0}}, "r²SCAN against HSE06": {"on_each_member's_sign": {"agree": 3, "disagree": 0}, "on_each_pair's_order": {"agree": 3, "disagree": 0}, "mean_difference": -0.531, "mean_absolute_difference_as_percent_of_the_mean_size": 39.4, "mean_absolute_difference_in_changes_between_members_as_percent_of_their_mean_size": 27.1}, "TASK against HSE06": {"on_each_member's_sign": {"agree": 3, "disagree": 0}, "on_each_pair's_order": {"agree": 3, "disagree": 0}, "mean_difference": -0.302, "mean_absolute_difference_as_percent_of_the_mean_size": 22.4, "mean_absolute_difference_in_changes_between_members_as_percent_of_their_mean_size": 24.8}, "LAK against HSE06": {"on_each_member's_sign": {"agree": 3, "disagree": 0}, "on_each_pair's_order": {"agree": 3, "disagree": 0}, "mean_difference": -0.296, "mean_absolute_difference_as_percent_of_the_mean_size": 22.0, "mean_absolute_difference_in_changes_between_members_as_percent_of_their_mean_size": 32.2}}}, {"quantity": "the change in the gap between the host's band edges, at the undoped lattice, in eV", "methods_and_checks": ["Plane-wave PAW calculations in VASP 6.6.1 (our patched build) of ordered supercells with the undoped lattice, on r²SCAN's structures (with rVV10 in a layered host), with no spin–orbit coupling. Our own script unfolds their bands onto the host's. None of these functionals has the carriers' dynamical screening, which narrows a real doped crystal's gap, and only the hybrid has part of their exchange. The gap's narrowing by carriers missed our check: for Si in β-Ga₂O₃ and Zn in GaAs, HSE06 gave only about 12% of that inferred from measurements, and the meta-GGAs about 5%. For 11 isovalent dopants in tetrahedral hosts and In₂O₃, HSE06's change of gap, with the lattice free, always had the measured sign, and a median error of 0.02 eV, or 18% (15 to 34% in the meta-GGAs). It missed our check on the differences between one host's dopants. The array's shape matters. For 147 dopants in two shapes of cell, scaled to one concentration, r²SCAN's change of gap differed by a median of 0.012 eV (28% of it), and for one in ten by over 0.04 eV, or more than its own size. The edges are the host's own, at Γ and at M, and each is the mean of any states that the dopant splits, at one k-point of the cell. Its own states, a split-off one or another valley may lie further into the gap."], "members": [{"member": "1.56% of the Si sites (7.6×10²⁰ cm⁻³)", "note": "It takes the site Si 2b, beside 4 C (hexagonal). It lowers its site's symmetry to the point group m. Another site or form lies close, and the other methods might prefer it. In r²SCAN and TASK a band edge isn't well defined. In HSE06 and LAK other states lie between the host's edges, so the cell's own gap is narrower.", "HSE06": -0.059, "LAK": -0.041}, {"member": "2.78% of the Si sites (1.3×10²¹ cm⁻³)", "note": "It takes the site Si 2b, beside 4 C (hexagonal). It lowers its site's symmetry to the point group m. Another site or form lies close, and the other methods might prefer it. In r²SCAN and TASK a band edge isn't well defined. In HSE06 and LAK other states lie between the host's edges, so the cell's own gap is narrower.", "HSE06": -0.024, "LAK": 0.092}, {"member": "6.25% of the Si sites (3.0×10²¹ cm⁻³)", "note": "It takes the site Si 2a, beside 4 C (quasi-cubic). It lowers its site's symmetry to the point group m. In HSE06, r²SCAN, TASK and LAK other states lie between the host's edges, so the cell's own gap is narrower.", "HSE06": -0.049, "r²SCAN": -0.063, "TASK": -0.089, "LAK": -0.103}], "agreement": {"margin": 0.01, "all methods": {"on_each_member's_sign": {"agree": 2, "disagree": 1}, "on_each_pair's_order": {"agree": 2, "disagree": 0, "too_close_to_tell": 1}}, "LAK against HSE06": {"on_each_member's_sign": {"agree": 2, "disagree": 1}, "on_each_pair's_order": {"agree": 2, "disagree": 0, "too_close_to_tell": 1}, "mean_difference": 0.0267, "mean_absolute_difference_as_percent_of_the_mean_size": 142.4, "mean_absolute_difference_in_changes_between_members_as_percent_of_their_mean_size": 485.7}}}, {"quantity": "the change in the gap once the lattice is free, in eV", "methods_and_checks": ["Plane-wave PAW calculations in VASP 6.6.1 (our patched build) of ordered supercells with the undoped lattice, on r²SCAN's structures (with rVV10 in a layered host), with no spin–orbit coupling. Our own script unfolds their bands onto the host's. None of these functionals has the carriers' dynamical screening, which narrows a real doped crystal's gap, and only the hybrid has part of their exchange. The gap's narrowing by carriers missed our check: for Si in β-Ga₂O₃ and Zn in GaAs, HSE06 gave only about 12% of that inferred from measurements, and the meta-GGAs about 5%. For 11 isovalent dopants in tetrahedral hosts and In₂O₃, HSE06's change of gap, with the lattice free, always had the measured sign, and a median error of 0.02 eV, or 18% (15 to 34% in the meta-GGAs). It missed our check on the differences between one host's dopants. The array's shape matters. For 147 dopants in two shapes of cell, scaled to one concentration, r²SCAN's change of gap differed by a median of 0.012 eV (28% of it), and for one in ten by over 0.04 eV, or more than its own size. The edges are the host's own, at Γ and at M, and each is the mean of any states that the dopant splits, at one k-point of the cell. Its own states, a split-off one or another valley may lie further into the gap. To that is added the undoped host's change of gap, in r²SCAN, under the strain that would free the doped cell."], "members": [{"member": "1.56% of the Si sites (7.6×10²⁰ cm⁻³)", "note": "It takes the site Si 2b, beside 4 C (hexagonal). It lowers its site's symmetry to the point group m. Another site or form lies close, and the other methods might prefer it. In r²SCAN and TASK a band edge isn't well defined. In HSE06 and LAK other states lie between the host's edges, so the cell's own gap is narrower.", "HSE06": -0.053, "LAK": -0.035}, {"member": "2.78% of the Si sites (1.3×10²¹ cm⁻³)", "note": "It takes the site Si 2b, beside 4 C (hexagonal). It lowers its site's symmetry to the point group m. Another site or form lies close, and the other methods might prefer it. In r²SCAN and TASK a band edge isn't well defined. In HSE06 and LAK other states lie between the host's edges, so the cell's own gap is narrower.", "HSE06": -0.013, "LAK": 0.103}, {"member": "6.25% of the Si sites (3.0×10²¹ cm⁻³)", "note": "It takes the site Si 2a, beside 4 C (quasi-cubic). It lowers its site's symmetry to the point group m. In HSE06, r²SCAN, TASK and LAK other states lie between the host's edges, so the cell's own gap is narrower.", "HSE06": -0.039, "r²SCAN": -0.053, "TASK": -0.079, "LAK": -0.093}], "agreement": {"margin": 0.01, "all methods": {"on_each_member's_sign": {"agree": 2, "disagree": 1}, "on_each_pair's_order": {"agree": 2, "disagree": 1}}, "LAK against HSE06": {"on_each_member's_sign": {"agree": 2, "disagree": 1}, "on_each_pair's_order": {"agree": 2, "disagree": 1}, "mean_difference": 0.0267, "mean_absolute_difference_as_percent_of_the_mean_size": 179.0, "mean_absolute_difference_in_changes_between_members_as_percent_of_their_mean_size": 425.0}}}, {"quantity": "the lattice's mean linear strain over the dopants' density, in Å³", "methods_and_checks": ["r²SCAN in VASP 6.6.1 (our patched build): the stress of an ordered supercell, relaxed at the undoped lattice, over the host's stiffness. Against measured lattices, for 17 dopants in Si, Ge, diamond, GaAs, GaSb and two oxides, the median error in the strain over the dopants' density was 0.25 Å³, or 9%, with every sign right, which passed our check. In those oxides, Nb's in SrTiO₃ was 1% too large, and Sn's in In₂O₃ 37% too small. It has no layered host."], "members": [{"member": "1.56% of the Si sites (7.6×10²⁰ cm⁻³)", "note": "It takes the site Si 2b, beside 4 C (hexagonal). It lowers its site's symmetry to the point group m. Another site or form lies close, and the other methods might prefer it. In r²SCAN and TASK a band edge isn't well defined. In HSE06 and LAK other states lie between the host's edges, so the cell's own gap is narrower.", "r²SCAN": 0.85}, {"member": "2.78% of the Si sites (1.3×10²¹ cm⁻³)", "note": "It takes the site Si 2b, beside 4 C (hexagonal). It lowers its site's symmetry to the point group m. Another site or form lies close, and the other methods might prefer it. In r²SCAN and TASK a band edge isn't well defined. In HSE06 and LAK other states lie between the host's edges, so the cell's own gap is narrower.", "r²SCAN": 0.83}, {"member": "6.25% of the Si sites (3.0×10²¹ cm⁻³)", "note": "It takes the site Si 2a, beside 4 C (quasi-cubic). It lowers its site's symmetry to the point group m. In HSE06, r²SCAN, TASK and LAK other states lie between the host's edges, so the cell's own gap is narrower.", "r²SCAN": 1.27}]}]}